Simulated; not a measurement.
{"formula": "Fe2Al13", "space_group": "P-1", "property": "plasma frequency and Fermi velocity", "method": {"name": "r²SCAN", "program": "The DFT code and BoltzTraP2 26.3.1", "known_error": "In our tests on 28 metals, its plasma frequencies missed the measured ones by 13% in the median and were mostly too high, most of all in the magnets Fe and FeSn, at 1.7 and 2.6 times the measured."}, "notes": ["BoltzTraP2 interpolated the bands from 15226 irreducible k-points. The sums over the Fermi surface are at 300 K, without spin–orbit coupling. The plasma frequency is Drude's, unscreened. All electrons are taken to have one mean free path λ, which isn't calculated. Correlations that make electrons heavier are left out.", "These are the figures of the magnetic order that is given, and can change much with that order.", "The remaining notes are on the crystal's structure and ground state.", "r²SCAN puts the magnetic metals Cr, Fe and Co too low in energy beside many of their compounds, so one that has been made can seem unstable, most of all where that element is among its competing phases.", "r²SCAN can give a metal moments that are too large, or that the real one lacks, and can choose the wrong order."], "values": {"plasma_frequency_eV": 3.29, "rms_fermi_velocity_1e5_m_per_s": 4.09, "resistivity_times_mean_free_path_1e-16_ohm_m2": 20.8, "lowest_plasma_frequency_eV": 2.84, "highest_plasma_frequency_eV": 3.69, "resistivity_times_mean_free_path_along_best_axis_1e-16_ohm_m2": 17.0, "resistivity_times_mean_free_path_along_worst_axis_1e-16_ohm_m2": 26.7}, "structure": {"cell": {"a": 4.748, "b": 6.188, "c": 8.288, "alpha": 72.24, "beta": 74.53, "gamma": 83.44}, "sites": [["Fe", "2i", 0.1377, 0.7765, 0.4666], ["Al", "1a", 0, 0, 0], ["Al", "2i", 0.0504, 0.4066, 0.7252], ["Al", "2i", 0.2028, 0.1816, 0.2287], ["Al", "2i", 0.2646, 0.6052, 0.9319], ["Al", "2i", 0.3078, 0.0064, 0.6497], ["Al", "2i", 0.4073, 0.3993, 0.4066], ["Al", "2i", 0.4744, 0.7989, 0.1433]], "relaxed_in": "r²SCAN", "starting_structure": "a calculated one from the Alexandria database"}, "ground_state": {"method": "r²SCAN", "program": "dft", "energy_above_hull_meV_per_atom": 80, "magnetic_order": "antiferromagnetic"}, "notes_on_the_results": {"notes": ["The plasma frequency is 3.69 eV at 16° from [11−1], 3.27 at 20° from [1−1−1] and 2.84 at 13° from [101], with a root mean square of 3.29. On their own k-mesh, these sums have 0.37 states per eV and atom at the Fermi level.", "The resistivity times λ is 17.0 × 10⁻¹⁶ Ω m² at 9° from [11−1], 20.9 at 19° from [1−1−1] and 26.7 at 17° from [101], with a harmonic mean of 20.8."]}, "run_times": {"this_property": ["r²SCAN single point with band energies, 55 runs (30 atoms, 216 k-points, spin-polarised): from 48 s (bands at 101 k-points) to 2.9 min (bands at 491 k-points) on 16 vCPUs (AMD EPYC), summing to 1.7 h.", "BoltzTraP2, band interpolation and Boltzmann transport, 4 runs (30 atoms, 20 bands): from 4 s (101 irreducible k-points) to 16 s (1,766 irreducible k-points) on 4 vCPUs (AMD EPYC), summing to 32 s.", "BoltzTraP2, band interpolation and Boltzmann transport, 2 runs (30 atoms, 20 bands): 79 s (5,102 irreducible k-points) and 13 min (15,226 irreducible k-points) on 32 vCPUs.", "Together these used 34 vCPU-hours."]}}